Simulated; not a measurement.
{"formula": "Sr2NI", "space_group": "R-3m", "property": "Seebeck coefficient against doping and temperature", "of": {"carriers": "electrons"}, "method": {"name": "Boltzmann equation at a constant relaxation time, on r²SCAN's bands with spin–orbit coupling and without rVV10", "program": "The DFT code and BoltzTraP2 26.3.1", "known_error": "In our only tests with gaps over 1 eV in r²SCAN, on three oxides and TiCoSb, whose gaps reach 2.2 eV, it fell short of all 14 measured coefficients, typically by a third."}, "notes": ["BoltzTraP2 interpolated the bands from 160 k-points that symmetry leaves distinct, and misses further points near the edges by about 1 meV.", "Each mass is that of one parabolic band with as many electrons and the same conductivity or Seebeck coefficient.", "The values without an axis are for grains of all orientations side by side.", "While one sign of carrier conducts, the coefficient depends on how the relaxation time changes with energy, and not on its length. The second set of values has scattering in proportion to the density of states, which in doped crystals missed measurements by more, nearly always falling short, and sometimes had the wrong sign.", "The highest power factor is sought among the dopings of 10¹⁷ to 10²¹ per cm³ that give the coefficient the carriers' own sign, and leave the Fermi level within 0.5 eV of the gap.", "Doping only moves the Fermi level in the static crystal's bands, which is crude at 10²¹ per cm³. Phonon drag and polarons are left out, and whether the crystal can be so doped or so heated isn't calculated.", "The remaining notes are on the crystal's structure and ground state.", "The gap in r²SCAN+rVV10 is typically 20 to 30% too narrow, by our tests."], "values": {"net_doping_per_cm3": [1e+18, 1e+19, 1e+20, 1e+21], "seebeck_coefficient_microvolt_per_K": {"300 K": [-521, -325, -145, -42], "600 K": [-615, -418, -227, -80], "900 K": [-671, -474, -279, -112]}, "seebeck_coefficient_with_scattering_by_density_of_states_microvolt_per_K": {"300 K": [-470, -275, -106, -21], "600 K": [-561, -364, -176, -42], "900 K": [-613, -415, -222, -63]}, "seebeck_coefficient_by_axis_microvolt_per_K": {"a": {"300 K": [-521, -325, -145, -42], "600 K": [-615, -417, -226, -80], "900 K": [-671, -473, -279, -113]}, "c": {"300 K": [-522, -325, -146, -43], "600 K": [-616, -418, -228, -81], "900 K": [-672, -474, -280, -110]}}, "conductivity_over_relaxation_time_1e18_per_ohm_m_s": {"300 K": [0.055, 0.55, 5.3, 48], "600 K": [0.052, 0.52, 5.1, 47], "900 K": [0.05, 0.5, 4.9, 45]}, "conductivity_over_relaxation_time_by_axis_1e18_per_ohm_m_s": {"a": {"300 K": [0.058, 0.58, 5.6, 50], "600 K": [0.055, 0.55, 5.4, 49], "900 K": [0.052, 0.52, 5.2, 47]}, "c": {"300 K": [0.049, 0.48, 4.8, 43], "600 K": [0.047, 0.46, 4.6, 42], "900 K": [0.044, 0.44, 4.4, 40]}}, "fermi_level_above_the_conduction_band_bottom_eV": {"300 K": [-0.09, -0.03, 0.05, 0.26], "600 K": [-0.24, -0.12, 0.01, 0.25], "900 K": [-0.41, -0.23, -0.04, 0.23]}, "conductivity_mass_in_electron_masses": {"300 K": [0.52, 0.52, 0.53, 0.59], "600 K": [0.54, 0.54, 0.55, 0.61], "900 K": [0.57, 0.57, 0.57, 0.63]}, "seebeck_mass_in_electron_masses": {"300 K": [1.2, 1.2, 1.3, 1.4], "600 K": [1.3, 1.3, 1.3, 1.4], "900 K": [1.3, 1.3, 1.3, 1.4]}, "highest_power_factor_over_relaxation_time_1e10_W_per_m_K2_s": {"300 K": 11, "600 K": 33, "900 K": 58}, "doping_at_that_power_factor_per_cm3": {"300 K": 1e+20, "600 K": 4e+20, "900 K": 6e+20}, "seebeck_coefficient_at_that_power_factor_microvolt_per_K": {"300 K": -130, "600 K": -127, "900 K": -141}, "gap_of_these_bands_eV": 2.22}, "structure": {"cell": {"a": 3.994, "c": 23.087}, "sites": [["Sr", "6c", 0, 0, 0.2765], ["N", "3a", 0, 0, 0], ["I", "3b", 0, 0, 0.5]], "relaxed_in": "r²SCAN+rVV10", "starting_structure": "a measured one from the Crystallography Open Database"}, "ground_state": {"method": "r²SCAN+rVV10", "program": "dft", "energy_above_hull_meV_per_atom": 0, "magnetic_order": "none"}, "notes_on_the_results": {"notes": ["The bands have a gap of 2.22 eV, against a gap of 2.23 eV without spin–orbit coupling.", "Within 0.3 eV of their bottom, the conduction bands have minima at the zone-boundary point k = (0, 0.5, 1) (3 valleys) and at Γ (one valley, 0.16 eV higher). Here k is in the reciprocal axes of the conventional cell. Valleys with a barrier of under 15 meV between them count as one."]}, "run_times": {"this_property": ["r²SCAN single point, 2 runs (4 atoms): 4 s (100 k-points) and 4 s (432 k-points) on 4 vCPUs (AMD EPYC).", "r²SCAN single point with band energies, 3 runs (4 atoms, 100 k-points): from 4 s (bands at 39 k-points) to 6 s (bands at 80 k-points) on 4 vCPUs (AMD EPYC), summing to 15 s.", "r²SCAN+SOC single point with band energies, 2 runs (4 atoms, 100 k-points): 13 s (bands at 49 k-points) and 16 s (bands at 48 k-points) on 4 vCPUs (Intel Xeon).", "r²SCAN+SOC single point with band energies (4 atoms, 100 k-points, bands at 91 k-points): 10 s on 16 vCPUs (Intel Xeon).", "BoltzTraP2, band interpolation and Boltzmann transport (4 atoms, 4 bands, 160 irreducible k-points): 5 s on 4 vCPUs (AMD EPYC).", "BoltzTraP2, band interpolation and search for valleys (4 atoms, 4 bands, 160 irreducible k-points): 3 s on 4 vCPUs (AMD EPYC).", "Together these used 6.7 vCPU-minutes."]}}